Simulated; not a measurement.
{"formula": "KC3O4N3", "space_group": "C2/m", "property": "point defect", "of": {"defect": "Cl on O's site", "site": ["O", "8j", 0.1917, 0.2518, 0.6901]}, "method": {"name": "HSE06 supercell at one k-point, with the atoms held where r²SCAN left them after a search in PBEsol, and corrected for its size", "program": "VASP 6.6.1, with our DFT code for the band gap and the permittivities, and pydefect 0.10.1 for the correction"}, "notes": ["Charges from +1 to −1 were calculated, in a supercell of 66 atoms whose images lie 9.7 Å apart. There, at one mean-value k-point, away from Γ, VASP relaxed eleven defect structures with PBEsol, and then, with r²SCAN, the best at each charge that the defect held. A relaxation stops, often at its first step in the second functional, once it is predicted to gain under 4 meV more in the first or 8 meV in the second, and that gain is counted. One that runs out of steps may have up to 50 meV left. The size correction (after Kumagai and Oba) uses a static permittivity of 4.1 to 9.9 by axis. Of two sites it is on the one that is lowest at a charge of +1, by 0.21 eV in PBEsol. Its other charges were started only there, and on another site its levels may differ.", "Only the nearest neighbours are listed, so longer bonds may be left out.", "The remaining notes are on the crystal's structure and ground state.", "The gap in r²SCAN is typically 20 to 30% too narrow, by our tests."], "caution": "Some of these results are doubtful; see the notes after them.", "values": {"host_band_gap_eV": 1.61, "stable_charges": [1, 0], "transition_levels": [{"charges": "+1/0", "above_valence_band_eV": 0.54, "below_conduction_band_eV": 1.07}]}, "structure": {"cell": {"a": 11.751, "b": 9.658, "c": 5.267, "beta": 112.05}, "sites": [["K", "4i", 0.1654, 0, 0.3703], ["C", "4g", 0, 0.4262, 0], ["C", "8j", 0.081, 0.3893, 0.8661], ["O", "8j", 0.0534, 0.1553, 0.8117], ["O", "8j", 0.1917, 0.2518, 0.6901], ["N", "4i", 0.3708, 0, 0.2082], ["N", "8j", 0.1105, 0.2586, 0.7871]], "relaxed_in": "r²SCAN", "starting_structure": "a measured one from the Crystallography Open Database"}, "ground_state": {"method": "r²SCAN", "program": "our DFT code", "energy_above_hull_meV_per_atom": 700, "magnetic_order": "none"}, "notes_on_the_results": {"notes": ["VASP then ran HSE06 on three of the defect's structures and on the perfect cell, with the atoms held. Those are the states that were stable in r²SCAN or might become so, and the hybrid hasn't tested any other charge. The valence-band top is the perfect cell's highest level, moved by r²SCAN's step from its k-point to the true top, and the gap of 1.6 eV is HSE06's by our DFT code.", "As the Fermi level rises through the gap, the defect's charge goes from +1 to 0. (+1/0) lies 0.54 eV above the valence-band top and 1.07 eV below the conduction-band bottom. No negative state was found to be stable in the gap (though the crossing (0/−1) lies only 0.29 eV inside the conduction band).", "Counting from the valence-band top, the study from r²SCAN's energies, in the same gap, has (+1/0) at 0.43 eV; (0/−1) at 1.51 eV. Not all of that study's levels are settled.", "At a charge of +1, it has 1 N at 1.78 Å, where O had 1 N at 1.24 Å, and lies 0.4 Å off the site. At a charge of 0, with one unpaired electron and 62% of the atoms' spin on two N and one O, it has 1 N at 1.79 Å, where O had 1 N at 1.24 Å, and lies 0.3 Å off the site.", "At a charge of −1, HSE06 leaves a force of 0.7 eV/Å, net of any in the perfect cell, on an atom of a localised state that misses being stable by 0.29 eV, so that state might gain up to some tenths of an eV by relaxing."], "on_the_method": {"known_error": "Twenty donors' levels were 0.13 eV from measured ones on average, but the eight deeper than 0.1 eV were 0.3 off and the worst 1.2."}}, "run_times": {"this_property": ["Our DFT code, r²SCAN single point (22 atoms, 36 k-points): 13 s on 4 vCPUs (Intel Xeon).", "Our DFT code, HSE06 single point with band energies (22 atoms, 75 k-points, bands at 4 k-points): 3.3 min on 16 vCPUs (AMD EPYC).", "Our DFT code, r²SCAN single point with band energies (22 atoms, 75 k-points, bands at 4 k-points): 16 s on 4 vCPUs (Intel Xeon).", "Our DFT code, r²SCAN DFPT Γ-point phonons, permittivity and Born charges with their ground state (22 atoms, 90 k-points, further k-points of its own for the field's response): 1.7 min on 16 vCPUs (AMD EPYC).", "pydefect, finite-size charge corrections, 12 runs: 2 to 3 s each on 4 vCPUs, summing to 25 s.", "Its runs, timed or not, include those on the perfect crystal, and the semilocal search for the defect's structures."]}}